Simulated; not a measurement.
{"formula": "C12H14N4O2", "space_group": "P2_1/c", "property": "orbital make-up of the electronic states", "method": {"name": "r²SCAN+rVV10, with Löwdin's projections of the states", "program": "our DFT code", "known_error": "In our tests on 61 crystals, our DFT code and VASP agreed within 0.05 eV on a centre and 1 point on a share nine times in ten, but another choice of orbitals often changes a share by 10 to 60% of itself, and typically moves a centre by 0.1 eV, or by 0.3 for an early metal's d and 0.7 for a metal's p."}, "notes": ["Our DFT code projects the states on free atoms' orbitals, made orthogonal by Löwdin's method, and our own script averages over energy, so counts and shares are approximate.", "A shell's centre is the mean energy of the middle 80% of its filled states, over all its element's atoms, and its marks are the means around their 10% and 90% points. Its count includes its share of the bonds, so a formally empty shell has one too.", "What a shell has below the lowest energy that is counted, as in the 2s bands of N, O and F, is left out, so its count can be short.", "Energies are from the valence-band top, and states are counted down to −12 eV. A shell may have gaps between its marks, so its centre is a mean and needn't be a level. Weight in a distant band can pull a mark far out, and the centre too.", "The shares of the highest filled and the lowest empty state are means over any states that are degenerate with them. Those within 0.3 eV can differ, since a flatter band nearby can outweigh that state.", "The rest of the states lies in shells that aren't named, such as most elements' outer s, or in no orbital, as between the atoms.", "The remaining notes are on the crystal's structure and ground state.", "In a crystal of molecules, the gap in r²SCAN+rVV10 was typically 35 to 45% narrower than by G₀W₀ in our tests."], "structure": {"cell": {"a": 8.253, "b": 8.163, "c": 9.316, "beta": 119.95}, "sites": [["C", "4e", 0.0234, 0.2208, 0.1645], ["C", "4e", 0.0894, 0.0398, 0.5303], ["C", "4e", 0.1491, 0.6478, 0.4806], ["C", "4e", 0.2945, 0.5885, 0.4422], ["C", "4e", 0.3133, 0.2234, 0.6514], ["C", "4e", 0.37, 0.0983, 0.5883], ["H", "4e", 0.018, 0.705, 0.7616], ["H", "4e", 0.1082, 0.1185, 0.2414], ["H", "4e", 0.2694, 0.458, 0.4118], ["H", "4e", 0.2897, 0.6531, 0.3377], ["H", "4e", 0.4314, 0.5996, 0.5528], ["H", "4e", 0.3813, 0.1665, 0.2186], ["H", "4e", 0.5042, 0.0852, 0.5957], ["O", "4e", 0.1628, 0.6301, 0.6158], ["N", "4e", 0.1352, 0.1852, 0.6149], ["N", "4e", 0.2308, 0.5155, 0.0134]], "relaxed_in": "r²SCAN+rVV10", "starting_structure": "a measured one from the Crystallography Open Database"}, "values": {"filled_shells": {"C 2p": {"electrons_per_atom": 2.7, "centre_eV": -5.6, "lower_mark_eV": -9.5, "upper_mark_eV": -1.3}, "H 1s": {"electrons_per_atom": 0.6, "centre_eV": -5.91, "lower_mark_eV": -9.3, "upper_mark_eV": -3.8}, "O 2p": {"electrons_per_atom": 4.6, "centre_eV": -3.89, "lower_mark_eV": -7.4, "upper_mark_eV": -0.9}, "N 2p": {"electrons_per_atom": 3.4, "centre_eV": -4.7, "lower_mark_eV": -9.9, "upper_mark_eV": -1.6}}, "shares_within_0.3_eV_of_the_valence_band_top_percent": {"C 2p": 80, "N 2p": 17, "O 2p": 2, "H 1s": 1, "the rest": 1}, "shares_within_0.3_eV_of_the_conduction_band_bottom_percent": {"C 2p": 49, "N 2p": 32, "O 2p": 9, "H 1s": 6, "the rest": 5}, "shares_of_the_highest_filled_state_percent": {"C 2p": 82, "N 2p": 17, "the rest": 1}, "shares_of_the_lowest_empty_state_percent": {"C 2p": 49, "N 2p": 28, "O 2p": 11, "H 1s": 7, "the rest": 5}}, "ground_state": {"method": "r²SCAN+rVV10", "program": "our DFT code", "energy_above_hull_meV_per_atom": 209, "magnetic_order": "none"}, "notes_on_the_results": {"notes": ["The remaining notes are on the crystal's structure and ground state.", "Its volume ends 9% smaller and its cell's b ends 6% shorter than in the measured structure from which it began. The calculation leaves out thermal and zero-point expansion."]}, "run_times": {"this_property": ["Our DFT code, r²SCAN+rVV10 single point with density of states (64 atoms, 36 k-points, 392-point k-mesh for the density of states): 61 s on 16 vCPUs (AMD EPYC)."]}}